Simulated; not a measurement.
{"formula": "Cs2SeOF4", "space_group": "Cmcm", "property": "refractive index and optical absorption", "method": {"name": "r²SCAN by independent particles, moved to HSE06's gap, without excitons, local fields, phonons or spin–orbit coupling", "program": "dft", "known_error": "In our tests on 54 crystals with direct gaps over 1.2 eV, it missed the refractive index measured below the gap by 3% on average, while Abbe numbers were about a quarter too high, and absorption near the edge was often only half the measured."}, "notes": ["The onsets share the error of HSE06's gap. In our tests on 19 crystals other than halides to which it gave over 6 eV, HSE06 missed the measured gap, mostly an edge of absorption, by 0.65 eV on average, and was usually too narrow.", "Coordinates of k are in the reciprocal axes of the conventional cell.", "The remaining notes are on the crystal's structure and ground state.", "The gap of a halide in r²SCAN is typically 25 to 35% too narrow, by our tests."], "structure": {"cell": {"a": 6.467, "b": 14.47, "c": 7.152}, "sites": [["Cs", "4c", 0, 0.0506, 0.25], ["Cs", "4c", 0, 0.738, 0.25], ["Se", "4c", 0, 0.3825, 0.25], ["O", "4c", 0, 0.271, 0.25], ["F", "16h", 0.2213, 0.3888, 0.0561]], "relaxed_in": "r²SCAN", "starting_structure": "a calculated one, made by putting other elements into a structure from the Materials Project or the Crystallography Open Database and relaxing it with the learned potential PET-OMat"}, "values": {"refractive_index_at_long_wavelengths": 1.6, "electronic_permittivity": 2.57, "refractive_index_at_589_nm": 1.62, "refractive_index_at_589_nm_by_polarisation": {"along a": 1.65, "along b": 1.58, "along c": 1.64}, "birefringence_at_long_wavelengths": 0.059, "birefringence_at_589_nm": 0.064, "abbe_number": 48, "onset_of_direct_absorption_at_1_per_μm_eV": 6.79, "onset_above_band_gap_eV": 0.06, "onset_of_direct_absorption_at_10_per_μm_eV": 6.84, "direct_absorption_at_589_nm_per_μm": 0, "efficiency_of_an_ideal_solar_cell_0.5_μm_thick_by_direct_absorption_percent": 0.0}, "ground_state": {"method": "r²SCAN", "program": "dft", "energy_above_hull_meV_per_atom": 0, "magnetic_order": "none"}, "notes_on_the_results": {"notes": ["Every transition is moved up by 1.07 eV, which makes the least direct gap 6.77 eV, as in HSE06. The band gap in HSE06 is 6.73 eV, and without phonons nothing is absorbed between the two.", "The transition across r²SCAN's least direct gap, at a point near k = (0, 0, 0.25), is forbidden or nearly so: its Kane energy 2|p|²/m is under 0.01 eV. The first transition at that point whose mean Kane energy is 1 eV or more lies 0.07 eV higher. But absorption is strong just above that gap, so the transition across the least direct gap doesn't describe the edge.", "Some polarisation reaches 1 per μm at 6.78 eV, and at 7.10 eV all of them do, a spread of 0.32 eV. By axis, it is first reached at 6.86 eV along a, 7.10 eV along b and 6.78 eV along c.", "Up to 14 eV, the mean ε₂, smoothed by 0.1 eV, has peaks of 4.8 at 7.2 eV, 1.4 at 8.9 eV, 4.0 at 9.7 eV and 2.8 at 11.9 eV."]}, "run_times": {"this_property": ["HSE06 single point with band energies (16 atoms, 3×3×3 k-mesh, bands at 7 k-points): 16 s on 16 vCPUs (AMD EPYC).", "r²SCAN single point with independent-particle optics (16 atoms, 48 k-points, 137 bands, k·p interpolation between the k-points): 88 s on 4 vCPUs (Intel Xeon).", "r²SCAN single point with independent-particle optics (16 atoms, 48 k-points, 1 k-point for the optics, 42 empty bands): 27 s on 4 vCPUs (Intel Xeon).", "Together these used 12 vCPU-minutes."]}}